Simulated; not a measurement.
{"formula": "YN", "space_group": "Fm-3m", "property": "quasiparticle band gap", "method": {"name": "G₀W₀ from r²SCAN, without phonons or spin–orbit coupling, but for the values that name the coupling", "program": "dft", "known_error": "In our tests on 44 semiconductors without heavy atoms, none an oxide, G₀W₀ from r²SCAN missed the measured band gap by 0.15 eV on average, and was more often too wide."}, "notes": ["For the gap with spin–orbit coupling, each band edge is moved as the coupling moves it in r²SCAN.", "The DFT code gives the quasiparticle levels, and our own scripts extrapolate them in plane waves and k-points and interpolate them onto a denser mesh of k-points."], "structure": {"cell": {"a": 4.896}, "sites": [["Y", "4a", 0, 0, 0], ["N", "4b", 0.5, 0.5, 0.5]], "relaxed_in": "r²SCAN", "starting_structure": "a measured one from the Crystallography Open Database"}, "values": {"band_gap_eV": 1.12, "gap_type": "indirect", "valence_top_at": "Γ", "conduction_bottom_at": "X", "least_direct_gap_eV": 1.57, "least_direct_gap_at": "X", "numerical_error_eV": 0.07, "quasiparticle_weight_at_valence_top": 0.74, "quasiparticle_weight_at_conduction_bottom": 0.79, "gap_between_the_same_states_in_r²SCAN_eV": 0.58, "gap_between_the_same_states_with_bare_exchange_eV": 7.4, "band_gap_with_spin_orbit_eV": 1.1, "least_direct_gap_with_spin_orbit_eV": 1.52}, "measured": ["Measured: band gap 1.5 eV.", "Measured: smallest direct gap 1.45 eV (powder, optical absorption edge)."], "ground_state": {"method": "r²SCAN", "program": "dft", "energy_above_hull_meV_per_atom": 0, "band_gap_eV": 0.58, "magnetic_order": "none"}, "notes_on_the_results": {"notes": ["On 512 k-points, with the screening and the empty bands cut off at 100 eV, G₀W₀'s gap is an unconverged 0.66 eV. Extrapolating the mesh, from 216 and 512 points, changes that by +0.05 eV. Extrapolating the basis, by runs with harder PAW files and cutoffs of up to 600 eV on a coarser mesh, changes it by +0.41 eV. The numerical error is about ±0.07 eV, mostly from the basis.", "Spin–orbit coupling changes r²SCAN's gap by under 0.02 eV."]}, "run_times": {"this_property": ["G₀W₀@r²SCAN quasiparticle energies with their ground state, 6 runs (2 atoms): from 2 s (16 k-points, 75 bands, 100 eV screening cutoff) to 55 s (8×8×8 k-mesh, 75 bands, 100 eV screening cutoff) on 4 vCPUs (AMD EPYC), summing to 2.0 min.", "r²SCAN single point with band energies (2 atoms, 9×9×9 k-mesh, bands at 13 k-points): 1 s on 4 vCPUs (AMD EPYC).", "r²SCAN+SOC single point with band energies (2 atoms, 8×8×8 k-mesh, with a search for the band edges): 4 s on 4 vCPUs (AMD EPYC).", "Together these used 8.4 vCPU-minutes."]}}